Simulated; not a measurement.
{"formula": "BaCaMgSe3", "space_group": "Cmcm", "property": "orbital make-up of the electronic states", "method": {"name": "r²SCAN+rVV10, with Löwdin's projections of the states", "program": "our DFT code", "known_error": "In our tests on 61 crystals, our DFT code and VASP agreed within 0.05 eV on a centre and 1 point on a share nine times in ten, but another choice of orbitals often changes a share by 10 to 60% of itself, and typically moves a centre by 0.1 eV, or by 0.3 for an early metal's d and 0.7 for a metal's p."}, "notes": ["Our DFT code projects the states on free atoms' orbitals, made orthogonal by Löwdin's method, and our own script averages over energy, so counts and shares are approximate.", "A shell's centre is the mean energy of the middle 80% of its filled states, over all its element's atoms, and its marks are the means around their 10% and 90% points. Its count includes its share of the bonds, so a formally empty shell has one too.", "Energies are from the valence-band top, and states are counted down to −17 eV. A shell may have gaps between its marks, so its centre is a mean and needn't be a level. Weight in a distant band can pull a mark far out, and the centre too.", "The shares of the highest filled and the lowest empty state are means over any states that are degenerate with them. Those within 0.3 eV can differ, since a flatter band nearby can outweigh that state.", "The rest of the states lies in shells that aren't named, such as most elements' outer s, or in no orbital, as between the atoms. Most metals' empty p shells aren't projected on, so their neighbours' counts and shares take in part of that weight.", "The empty d shells of Ba and Ca are projected on for the shares, and not for the counts.", "The d shells of Ba and Ca are wide enough to take in part of the neighbours' states, so their weight in the filled states can be too high.", "These states are calculated without spin–orbit coupling, which would split Ba 5p and Se 4p.", "The remaining notes are on the crystal's structure and ground state.", "The gap in r²SCAN+rVV10 is typically 20 to 30% too narrow, by our tests."], "values": {"filled_shells": {"Ba 5p": {"electrons_per_atom": 6.0, "centre_eV": -12.44, "lower_mark_eV": -12.9, "upper_mark_eV": -11.5}, "Se 4p": {"electrons_per_atom": 5.4, "centre_eV": -1.47, "lower_mark_eV": -2.9, "upper_mark_eV": -0.5}}, "shares_within_0.3_eV_of_the_valence_band_top_percent": {"Se 4p": 93, "Ba 5d": 3, "Ca 3d": 1, "the rest": 2}, "shares_within_0.3_eV_of_the_conduction_band_bottom_percent": {"Ba 5d": 63, "Ca 3d": 22, "Se 4p": 3, "the rest": 12}, "shares_of_the_highest_filled_state_percent": {"Se 4p": 98, "Ba 5d": 1, "the rest": 2}, "shares_of_the_lowest_empty_state_percent": {"Ba 5d": 64, "Ca 3d": 24, "Se 4p": 1, "the rest": 12}}, "structure": {"cell": {"a": 4.317, "b": 14.26, "c": 10.95}, "sites": [["Ba", "4c", 0, 0.2504, 0.25], ["Ca", "4a", 0, 0, 0], ["Mg", "4c", 0, 0.5292, 0.25], ["Se", "4c", 0, 0.927, 0.25], ["Se", "8f", 0, 0.3648, 0.5659]], "relaxed_in": "r²SCAN+rVV10", "starting_structure": "a calculated one from the Open Quantum Materials Database"}, "ground_state": {"method": "r²SCAN+rVV10", "program": "our DFT code", "energy_above_hull_meV_per_atom": 49, "magnetic_order": "none"}, "notes_on_the_results": {"notes": ["The highest energy at which Ba 5p holds most of the states is −12.19 eV, with no empty range between that and the next filled states."]}, "run_times": {"this_property": ["Our DFT code, r²SCAN+rVV10 single point with density of states, 2 runs (12 atoms, 108 k-points, 980-point k-mesh for the density of states): 37 s each on 16 vCPUs (AMD EPYC).", "Of these, the runs added for the analysis of the shells (methods run: r²SCAN+rVV10) used 9.9 vCPU-minutes.", "Of these, the runs added for the analysis of the band edges (methods run: r²SCAN+rVV10) used 9.9 vCPU-minutes.", "A calculation may also rest on runs that weren't added for it."]}}